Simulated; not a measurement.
{"property": "how strain changes a hop's barrier", "host": "anatase TiO2", "formula": "TiO2", "defect": "an interstitial Ru", "symbol": "Ru_i", "method": "Plane-wave PAW DFT, in a supercell of 162 sites with one k-point away from Γ, Gaussian smearing of 0.01 eV and no symmetry, at 0 K and without vibrations, dispersion or spin–orbit coupling. The starts are the lowest form and the highest saddle of the lowest path for long-range travel that a search with elastic bands had found in r²SCAN, without strain and with an older build. r²SCAN relaxed the atoms to 0.005 eV/Å without strain, and to 0.01 at each strain of the series. The saddle, to twice those forces, came from a minimum-mode search that tested its curvature and order once but not its ends, and was mostly followed by relaxations across that mode and our own Newton steps along it. HSE06 and PBEsol each moved the atoms again, without strain. Each method has its own lattice and elastic constants, and its cutoff's middle is 570 eV in r²SCAN, 510 eV in HSE06 and 510 eV in PBEsol. Each relaxed cell was searched for lower electronic states, with an open shell's net spin held. A strained one starts from the unstrained structure and magnetic order, so another form may come lower under strain. Dipoles come from the stress less the perfect supercell's, averaged over the defect's own symmetry. Charged formation energies have Kumagai and Oba's correction, with r²SCAN's static permittivity and its slope in the strain. Their dipoles take the band edge's own slope, in place of the program's estimated offset. A barrier is a plain difference of energies.", "known_error": "This kind missed its check against measurements. The main methods missed five measured migration volumes, all small, by 93% of their mean size on average. Only one was in a host with a gap, germanium, where r²SCAN has the right sign but over twice the size. No saddle's anisotropy was checked. A migration volume can depend on the supercell's size, mostly in oxides and Ge. In r²SCAN a larger supercell changed 13 of 77 migration volumes by over 10% and 0.5 Å³, with a median of 19% among those. Ten of them were among the 32 in oxides, and two among the five in Ge.", "definitions": "Strain and stress are positive in tension. The conventional cell's a lies along x and its b in the plane of x and y, and tensors are listed as xx, yy, zz, yz, xz and xy. The elastic dipole is minus the formation energy's slope in the strain, with the atoms' chemical potentials fixed. The relaxation volume is that energy's slope in the pressure, where 1 Å³ is 6.24 meV/GPa. It's the crystal's change of volume at a fixed number of sites. An atom's listed neighbours are only its nearest, and may leave out bonds that are over about a tenth longer. A charged defect's values depend on where its electrons go, and have the Fermi level tied to the valence band's top unless they name the conduction band. Where a strain splits either edge, dipoles and slopes take its mean. The barrier is the saddle's energy over the lowest form's, which needn't lie beside it, and leaves out the defect's formation. The migration dipole is the saddle's less the mean over the lowest form's orientations, and a positive migration volume means that pressure raises the barrier. Under biaxial strain the crystal is a film on the named plane with a free face, and under uniaxial stress a bar along the named direction with free sides, both by linear elasticity. Slopes are for the printed orientation under each equivalent plane or direction. The series takes at each sign the one that lowers the energy most, as if the defect could turn, and does so for the form and the saddle separately, so it gives the easiest copy of this hop, which needn't be enough for long-range travel. The barrier's slopes hold only while a strain splits the lowest form's orientations by less than kT.", "notes": ["This host's static permittivity grows quickly under tension, and its inverse is extrapolated linearly, so charged states' values there are less sure.", "In its lowest form the added Ru has taken a site of Ti, and the atom between the sites is the Ti that it ousted.", "Another form lay within 0.15 eV of the lowest, and could fall below it under strain.", "This charge needn't be the stable one at a given Fermi level.", "All the methods share a supercell and k-point that needn't have the host's symmetry. Where an unpaired electron has nearly equal orbitals to choose from, that can pick one or turn the dipole.", "At a biaxial strain of -2% in r²SCAN, the saddle may have changed its form, as an atom moved 0.48 Å.", "At a biaxial strain of -1% in r²SCAN, the saddle may have changed its form, as an atom moved 0.38 Å."], "host_crystal": {"space_group": "I4_1/amd", "a_b_c_Å": {"r²SCAN": [3.777, 3.777, 9.581], "HSE06": [3.759, 3.759, 9.586], "PBEsol": [3.77, 3.77, 9.553]}, "volume_per_atom_Å3": {"r²SCAN": 11.39, "HSE06": 11.29, "PBEsol": 11.31}, "bulk_modulus_GPa": {"r²SCAN": 189, "HSE06": 201, "PBEsol": 181}, "elastic_constants_in_r²SCAN_GPa": {"C11": 363, "C12": 159, "C13": 152, "C33": 209, "C44": 51, "C66": 65}, "band_gap_eV": {"r²SCAN": 2.52, "HSE06": 3.71, "PBEsol": 2.1}, "gap_under_pressure_meV_per_GPa": {"r²SCAN": -3.4, "HSE06": -1.3, "PBEsol": -7.5}}, "lowest_form": {"charge": 4, "net_spin_μB": 2, "structure_in_r²SCAN": {"point_group_within_0.04_Å": "m", "in_words": "One Ru has 6 O at 1.93 to 2.10 Å and 1 Ti at 2.62 Å, and lies on a site of Ti, which in the perfect crystal has 6 neighbours at a mean 1.95 Å. One Ti lies between the sites, with 5 O at 1.86 to 1.94 Å and 1 Ru at 2.62 Å. The host's other largest moves are O by 0.43 Å. The largest moments, in μB, are 1.37 on Ru, 0.14 on O, 0.14 on O and 0.11 on O.", "nearest_atoms_Å": ["Ru 0.94 0.00 -0.92", "Ti -0.94 0.00 0.92", "O -1.07 0.00 -0.94", "O -0.99 1.69 1.72", "O -0.99 -1.69 1.72", "O 0.92 -1.90 -0.52", "O 0.82 0.00 -2.85", "O -2.87 0.00 1.09", "O 2.83 0.00 -1.35", "O 0.98 0.00 1.19", "O 0.92 1.89 -0.52"]}, "Bader_charges_and_volumes_in_r²SCAN": "Ru +1.93 e and 10.6 Å³; Ti +2.20 e and 7.1 Å³; the perfect host's O -1.19 e and 13.6 Å³; the perfect host's Ti +2.37 e and 6.9 Å³", "elastic_dipole_eV": {"r²SCAN": [29.2, 24.4, 16.9, 0.0, 2.6, 0.0], "HSE06": [30.2, 26.0, 18.4, 0.0, 1.9, 0.0], "PBEsol": [27.0, 22.8, 16.0, 0.0, 2.9, 0.0]}, "relaxation_volume_Å3": {"r²SCAN": 17.2, "HSE06": 17.6, "PBEsol": 16.5}, "relaxation_volume_with_the_Fermi_level_at_the_conduction_band_Å3": {"r²SCAN": 15.0, "HSE06": 16.8, "PBEsol": 11.7}}, "saddle": {"charge": 4, "net_spin_μB": 2, "structure_in_r²SCAN": {"point_group_within_0.04_Å": "1", "in_words": "One Ru lies between the sites, with 5 O at 1.93 to 2.08 Å, 1 O at 2.33 Å and 3 Ti at 2.58 to 2.79 Å. The host's other largest moves are O by 0.46 Å and O by 0.36 Å. The largest moments, in μB, are 1.35 on Ru, 0.13 on O, 0.10 on O and 0.10 on O.", "nearest_atoms_Å": ["Ru 0.00 0.00 0.00", "O -1.76 0.43 0.66", "O 0.15 -1.40 1.34", "O 0.19 0.69 -1.83", "O -1.32 -1.23 -0.96", "O 1.99 0.40 0.49", "O 0.15 2.02 1.15", "Ti -1.88 0.57 -1.67", "Ti -1.90 -1.59 1.06", "Ti 2.23 0.51 -1.60"]}, "Bader_charges_and_volumes_in_r²SCAN": "Ru +1.71 e and 10.8 Å³", "elastic_dipole_eV": {"r²SCAN": [24.2, 16.7, 18.7, -1.8, -2.5, -0.4], "HSE06": [26.0, 18.8, 19.3, -1.5, -2.6, -0.4], "PBEsol": [21.5, 15.3, 18.0, -1.7, -2.1, -0.3]}, "relaxation_volume_Å3": {"r²SCAN": 16.3, "HSE06": 16.3, "PBEsol": 16.0}, "relaxation_volume_with_the_Fermi_level_at_the_conduction_band_Å3": {"r²SCAN": 14.1, "HSE06": 15.5, "PBEsol": 11.2}}, "hop": {"largest_moves_between_its_ends": "Ru by (0.0, -0.9, -1.2) Å", "barrier_eV": {"r²SCAN": 1.47, "HSE06": 1.56, "PBEsol": 1.39}, "migration_dipole_eV": {"r²SCAN": [-2.6, -10.2, 1.7, -1.8, -2.5, -0.4], "HSE06": [-2.1, -9.3, 0.9, -1.5, -2.6, -0.4], "PBEsol": [-3.4, -9.6, 1.9, -1.7, -2.1, -0.3]}, "migration_volume_Å3": {"r²SCAN": -0.9, "HSE06": -1.3, "PBEsol": -0.5}, "slopes_of_the_barrier": {"meV_per_%_of_biaxial_strain": {"(0 0 1)": {"r²SCAN": 153, "HSE06": 126, "PBEsol": 160}}, "meV_per_%_of_strain_under_uniaxial_stress": {"[1 0 0]": {"r²SCAN": 17, "HSE06": 7, "PBEsol": 30}, "[0 1 0]": {"r²SCAN": 107, "HSE06": 93, "PBEsol": 103}}}, "classical_rates_with_an_assumed_prefactor_of_1e13_per_s": {"at_400_°C": {"log10_of_hops_per_s": {"r²SCAN": 2.0, "HSE06": 1.3, "PBEsol": 2.6}, "factor_at_1_GPa_of_pressure": {"r²SCAN": 1.1, "HSE06": 1.2, "PBEsol": 1.1}, "range_of_the_methods_in_decades": 1.3}}}, "agreement_of_the_methods": "Each of the defect's volumes and slopes has 3 methods. Of the 8 that aren't close to zero, they agree on every sign, and their range is a median 24% of the largest size.", "series_in_r²SCAN": {"hydrostatic_pressure": {"volume_change_%": [-1.5, 0.0, 1.5], "pressure_GPa": [2.9, 0.0, -2.78], "lowest_form": {"mean_distance_from_Ru_to_its_6_nearest_O_Å": [1.968, 1.975, 1.983]}, "saddle": {"mean_distance_from_Ru_to_its_5_nearest_O_Å": [1.997, 1.994, 1.989]}, "barrier_eV": [1.45, 1.467, 1.481]}, "biaxial_strain_on_(0 0 1)": {"strain_%": [-2.0, -1.0, 0.0, 1.0, 2.0], "stress_GPa": [-5.89, -2.97, 0.0, 3.04, 6.17], "volume_change_per_unit_strain": 0.54, "lowest_form": {"mean_distance_from_Ru_to_its_6_nearest_O_Å": [1.963, 1.969, 1.975, 1.981, 1.987]}, "saddle": {"mean_distance_from_Ru_to_its_5_nearest_O_Å": [2.065, 2.05, 1.994, 1.982, 1.975]}, "barrier_eV": [0.964, 1.261, 1.467, 1.596, 1.691]}, "uniaxial_stress_along_[1 0 0]_unless_another_is_named": {"strain_%": [-1.0, 0.0, 1.0], "stress_GPa": [-2.46, 0.0, 2.42], "volume_change_per_unit_strain": 0.22, "lowest_form": {"direction": ["[0 1 0]", null, "[1 0 0]"], "mean_distance_from_Ru_to_its_6_nearest_O_Å": [1.973, 1.975, 1.978]}, "saddle": {"direction": ["[0 1 0]", null, "[1 0 0]"], "mean_distance_from_Ru_to_its_5_nearest_O_Å": [2.006, 1.994, 1.99]}, "barrier_eV": [1.379, 1.467, 1.511]}}, "run_times": ["r²SCAN relaxation and search for lower states of the perfect supercell, in the DFT code (162 atoms): 199 s on 8 vCPUs (AMD EPYC).", "r²SCAN relaxation and search for lower states, in the DFT code (163 atoms): 391 s on 8 vCPUs (AMD EPYC).", "r²SCAN relaxations and searches for lower states under strain of the perfect supercell, in the DFT code, 4 runs (162 atoms): 384 to 749 s each on 8 vCPUs (AMD EPYC).", "r²SCAN relaxations and searches for lower states under strain, in the DFT code (163 atoms): 3,770 s on 8 vCPUs (Intel Xeon).", "r²SCAN saddle search and search for lower states, in the DFT code (163 atoms): 2,939 s on 8 vCPUs (Intel Xeon).", "r²SCAN saddle searches and searches for lower states under strain, in the DFT code (163 atoms): 15,120 s on 8 vCPUs (Intel Xeon).", "HSE06 relaxation and search for lower states of the perfect supercell, in the DFT code (162 atoms): 39 s on one H200.", "HSE06 relaxation and search for lower states, in the DFT code (163 atoms): 43 s on one H100.", "HSE06 saddle search and search for lower states, in the DFT code (163 atoms): 58 s on one H100.", "PBEsol relaxation and search for lower states of the perfect supercell, in the DFT code (162 atoms): 100 s on 8 vCPUs (AMD EPYC).", "PBEsol relaxation and search for lower states, in the DFT code (163 atoms): 603 s on 8 vCPUs (AMD EPYC 9755).", "PBEsol saddle search and search for lower states, in the DFT code (163 atoms): 865 s on 8 vCPUs (AMD EPYC 9755)."]}